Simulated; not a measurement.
{"formula": "VTe2", "space_group": "C2/m", "property": "plasma frequency and Fermi velocity", "method": {"name": "r²SCAN+rVV10", "program": "The DFT code and BoltzTraP2 26.3.1", "known_error": "In our tests on 28 metals, its plasma frequencies missed the measured ones by 13% in the median and were mostly too high, most of all in the magnets Fe and FeSn, at 1.7 and 2.6 times the measured."}, "notes": ["BoltzTraP2 interpolated the bands from 707 irreducible k-points. The sums over the Fermi surface are at 300 K, without spin–orbit coupling. The plasma frequency is Drude's, unscreened. All electrons are taken to have one mean free path λ, which isn't calculated. Correlations that make electrons heavier are left out.", "These are the figures of the magnetic order that is given, and can change much with that order.", "The remaining notes are on the crystal's structure and ground state.", "r²SCAN+rVV10 can give a metal moments that are too large, or that the real one lacks, and can choose the wrong order.", "r²SCAN's large moments on V made several metals' volumes over 5% too large in our tests."], "caution": "The crystal's structure or ground state is in some doubt; see the notes after the results.", "values": {"plasma_frequency_eV": 2.91, "rms_fermi_velocity_1e5_m_per_s": 4.11, "resistivity_times_mean_free_path_1e-16_ohm_m2": 29.2, "lowest_plasma_frequency_eV": 2.21, "highest_plasma_frequency_eV": 3.42, "resistivity_times_mean_free_path_along_best_axis_1e-16_ohm_m2": 20.0, "resistivity_times_mean_free_path_along_worst_axis_1e-16_ohm_m2": 49.2, "spin_polarisation_of_current_percent": -21}, "structure": {"cell": {"a": 6.256, "b": 3.823, "c": 6.493, "beta": 90.73}, "sites": [["V", "2a", 0, 0, 0], ["Te", "4i", 0.3335, 0, 0.7443]], "relaxed_in": "r²SCAN+rVV10", "starting_structure": "a calculated one from the Materials Project"}, "ground_state": {"method": "r²SCAN+rVV10", "program": "dft", "energy_above_hull_meV_per_atom": 99, "magnetic_order": "ferromagnetic", "kind_of_order_is_decided_in_this_method": false}, "notes_on_the_results": {"notes": ["The plasma frequency is 3.42 eV along b, 2.97 at 3° from the normal to the bc plane and 2.21 at 3° from c, with a root mean square of 2.91.", "The resistivity times λ is 20.0 × 10⁻¹⁶ Ω m² along b, 31.0 at 9° from the normal to the bc plane and 49.2 at 9° from c, with a harmonic mean of 29.2.", "The mean plasma frequency is 1.83 eV for the majority spin and 2.26 eV for the minority spin, which add in squares. In these sums the two spins have 0.40 and 0.10 states per eV and atom, with root-mean-square velocities of 2.89 and 7.09 × 10⁵ m/s. With one relaxation time, the current's spin polarisation is 21%, in favour of the minority spin.", "The remaining notes are on the crystal's structure and ground state.", "The crystal's relaxation began in space group P-3m1 with 3 atoms in the primitive cell, and didn't keep that symmetry.", "The crystal lies 99 meV per atom above another structure of this formula, one built by analogy with a form of MnTe₂, in space group Pa-3.", "The magnetic order is undecided, since the lowest states are too close to rank with confidence."]}, "run_times": {"this_property": ["r²SCAN+rVV10 single point with band energies, 3 runs (3 atoms, 2,916 k-points, spin-polarised): from 38 s (bands at 280 k-points) to 49 s (bands at 707 k-points) on 16 vCPUs (AMD EPYC), summing to 2.1 min.", "BoltzTraP2, band interpolation and Boltzmann transport, 2 runs (3 atoms, 6 bands): 10 s (707 irreducible k-points) and 11 s (280 irreducible k-points) on 4 vCPUs (AMD EPYC).", "Together these used 35 vCPU-minutes."]}}